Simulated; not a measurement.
{"formula": "NaAsS2", "space_group": "P2_1/c", "property": "phonon spectrum", "method": {"name": "harmonic phonons by finite displacements in r²SCAN", "program": "The DFT code for the forces and phonopy 4.13 for the interpolation, with our own scripts for the force constants and sums", "known_error": "In our tests of r²SCAN on insulators without moments, the highest optical frequency at Γ, without any longitudinal shift, was typically 1.3% from the measured one (91 crystals) and the entropy at 298 K 1.2% (62), with nine in ten within about 6 and 4%, but one soft polar mode was 30% too low."}, "notes": ["The force constants are from frozen waves at 8 distinct wavevectors, on a superlattice that is at least 11 Å across.", "The LO–TO splitting is from Born charges and ε∞ found by perturbation theory with r²SCAN.", "The optical frequencies at Γ are without the shift of the longitudinal modes.", "The sums over the modes are given whether or not the crystal survives to each temperature, and leave out anharmonicity and thermal expansion.", "An instability between the calculated wavevectors could be missed, as could a weak one to a uniform strain.", "The Debye temperature is that of a Debye spectrum with the same mean frequency, and can lie far from the usual one, which rests on the sound waves.", "The dispersion's lines are in the reciprocal axes of the conventional cell, and run from Γ up to the wave that doubles the primitive cell. A point with * is interpolated, which is least sure for the lowest branches, and can make a real mode imaginary. At ζ = 0 the longitudinal modes have their shift for that direction.", "Wavevectors q are in the reciprocal axes of the conventional cell.", "The remaining notes are on the crystal's structure and ground state.", "The gap in r²SCAN is typically 20 to 30% too narrow, by our tests."], "values": {"has_imaginary_modes": false, "highest_frequency_cm-1": 430, "optical_frequencies_at_gamma_cm-1": [27, 35, 56, 59, 81, 85, 86, 94, 96, 97, 104, 107, 110, 120, 122, 127, 141, 143, 145, 154, 155, 170, 172, 176, 180, 199, 202, 219, 221, 234, 237, 240, 242, 262, 263, 276, 288, 289, 296, 316, 340, 396, 400, 403, 412], "highest_longitudinal_frequency_at_gamma_cm-1": 430, "frequencies_at_zone_boundary_cm-1": {"q = (0, 1/2, 0)": [18, 18, 24, 24, 48, 48, 67, 67, 90, 90, 95, 95, 100, 100, 107, 107, 122, 122, 130, 130, 144, 144, 158, 158, 169, 169, 181, 181, 204, 204, 220, 220, 235, 235, 242, 242, 263, 263, 283, 283, 294, 294, 342, 342, 397, 397, 408, 408], "q = (1/2, 0, 0)": [27, 45, 46, 52, 59, 64, 68, 80, 88, 92, 98, 102, 104, 105, 112, 124, 127, 129, 134, 135, 137, 142, 148, 155, 170, 172, 174, 176, 192, 199, 214, 221, 236, 240, 242, 243, 262, 264, 280, 288, 291, 293, 316, 324, 403, 412, 426, 427], "q = (1/2, 1/2, 0)": [35, 35, 52, 52, 62, 62, 74, 74, 92, 92, 101, 101, 104, 104, 118, 118, 123, 123, 136, 136, 140, 140, 151, 151, 166, 166, 177, 177, 197, 197, 217, 217, 237, 237, 243, 243, 263, 263, 285, 285, 291, 291, 321, 321, 408, 408, 425, 425], "q = (0, 0, 1/2)": [51, 51, 58, 58, 64, 64, 79, 79, 93, 93, 105, 105, 111, 111, 127, 127, 138, 138, 143, 143, 157, 157, 159, 159, 173, 173, 175, 175, 180, 180, 195, 195, 231, 231, 234, 234, 285, 285, 293, 293, 315, 315, 322, 322, 400, 400, 401, 401], "q = (0, 1/2, 1/2)": [55, 55, 59, 59, 69, 69, 73, 73, 98, 98, 102, 102, 113, 113, 118, 118, 140, 140, 142, 142, 157, 157, 158, 158, 174, 174, 176, 176, 186, 186, 188, 188, 232, 232, 234, 234, 285, 285, 292, 292, 318, 318, 321, 321, 400, 400, 401, 401], "q = (1/2, 0, 1/2)": [65, 65, 66, 66, 72, 72, 80, 80, 98, 98, 111, 111, 117, 117, 125, 125, 131, 131, 140, 140, 156, 156, 159, 159, 172, 172, 176, 176, 183, 183, 194, 194, 232, 232, 234, 234, 280, 280, 286, 286, 312, 312, 318, 318, 409, 409, 412, 412], "q = (1/2, 1/2, 1/2)": [66, 66, 70, 70, 74, 74, 77, 77, 104, 104, 109, 109, 119, 119, 119, 119, 132, 132, 133, 133, 157, 157, 161, 161, 172, 172, 180, 180, 187, 187, 187, 187, 232, 232, 234, 234, 280, 280, 286, 286, 314, 314, 317, 317, 409, 409, 412, 412]}, "dispersion_cm-1": {"(ζ, 0, 0)": {"ζ = 0": [0, 0, 0, 27, 35, 56, 59, 81, 85, 86, 94, 96, 97, 104, 107, 110, 120, 122, 132, 141, 143, 145, 154, 155, 172, 175, 180, 184, 199, 202, 219, 221, 235, 237, 240, 242, 262, 265, 276, 288, 294, 296, 316, 340, 396, 403, 412, 430], "ζ = 1/4*": [17, 22, 37, 46, 51, 57, 61, 79, 85, 89, 96, 97, 101, 108, 112, 115, 121, 128, 131, 137, 143, 149, 152, 154, 165, 171, 178, 182, 197, 200, 217, 221, 235, 238, 241, 243, 262, 265, 278, 288, 293, 293, 316, 331, 400, 408, 418, 429], "ζ = 1/2": [27, 45, 46, 52, 59, 64, 68, 80, 88, 92, 98, 102, 104, 105, 112, 124, 127, 129, 134, 135, 137, 142, 148, 155, 170, 172, 174, 176, 192, 199, 214, 221, 236, 240, 242, 243, 262, 264, 280, 288, 291, 293, 316, 324, 403, 412, 426, 427]}, "(0, ζ, 0)": {"ζ = 0": [0, 0, 0, 27, 35, 57, 59, 81, 85, 86, 94, 96, 97, 105, 107, 110, 120, 125, 127, 141, 143, 145, 154, 159, 170, 172, 175, 182, 199, 208, 219, 221, 234, 237, 240, 242, 262, 263, 276, 289, 293, 296, 340, 342, 396, 401, 403, 412], "ζ = 1/4*": [10, 13, 21, 29, 34, 57, 59, 76, 87, 89, 93, 97, 97, 105, 106, 108, 120, 125, 126, 138, 143, 144, 158, 158, 166, 174, 177, 182, 200, 207, 219, 221, 234, 236, 241, 242, 263, 263, 278, 288, 294, 295, 341, 342, 397, 399, 405, 411], "ζ = 1/2": [18, 18, 24, 24, 48, 48, 67, 67, 90, 90, 95, 95, 100, 100, 107, 107, 122, 122, 130, 130, 144, 144, 158, 158, 169, 169, 181, 181, 204, 204, 220, 220, 235, 235, 242, 242, 263, 263, 283, 283, 294, 294, 342, 342, 397, 397, 408, 408]}, "(0, 0, ζ)": {"ζ = 0": [0, 0, 0, 27, 35, 56, 59, 81, 85, 86, 96, 97, 97, 104, 107, 110, 120, 122, 127, 141, 143, 145, 154, 155, 170, 172, 175, 180, 199, 202, 219, 221, 237, 239, 240, 242, 262, 276, 287, 288, 296, 316, 321, 340, 396, 401, 403, 412], "ζ = 1/4*": [28, 30, 38, 56, 60, 61, 68, 80, 84, 92, 101, 101, 107, 115, 116, 120, 127, 128, 136, 140, 142, 147, 152, 156, 165, 166, 175, 179, 197, 203, 204, 211, 233, 236, 237, 239, 275, 284, 289, 292, 301, 316, 318, 336, 397, 400, 401, 408], "ζ = 1/2": [51, 51, 58, 58, 64, 64, 79, 79, 93, 93, 105, 105, 111, 111, 127, 127, 138, 138, 143, 143, 157, 157, 159, 159, 173, 173, 175, 175, 180, 180, 195, 195, 231, 231, 234, 234, 285, 285, 293, 293, 315, 315, 322, 322, 400, 400, 401, 401]}}, "density_of_states": {"bin_width_cm-1": 25, "percent_of_modes": [1, 4, 10, 7, 12, 12, 10, 7, 4, 8, 2, 8, 5, 2, 0, 1, 7, 0]}, "mean_frequency_cm-1": 185, "mean_frequency_by_element_cm-1": {"Na": 147, "As": 164, "S": 215}, "debye_temperature_of_the_mean_frequency_K": 356, "widest_gap_cm-1": 54, "branch_groups": [{"branches": 32, "range_cm-1": [0, 221], "kinetic_energy_percent": {"S": 39, "Na": 35, "As": 26}}, {"branches": 4, "range_cm-1": [230, 243], "kinetic_energy_percent": {"S": 73, "Na": 14, "As": 13}}, {"branches": 8, "range_cm-1": [262, 342], "kinetic_energy_percent": {"S": 72, "As": 27}}, {"branches": 4, "range_cm-1": [396, 430], "kinetic_energy_percent": {"S": 73, "As": 27}}], "zero_point_energy_meV_per_atom": 34.5, "vibrational_free_energy_meV_per_atom": {"50 K": 34, "100 K": 30, "200 K": 11, "298 K": -19, "600 K": -151, "1000 K": -386}, "vibrational_entropy_J_per_K_mol_atoms": {"50 K": 4.1, "100 K": 11.7, "200 K": 24.3, "298 K": 33.2, "600 K": 49.8, "1000 K": 62.4}, "isochoric_heat_capacity_J_per_K_mol_atoms": {"50 K": 7.3, "100 K": 14.8, "200 K": 21.0, "298 K": 23.0, "600 K": 24.4, "1000 K": 24.8}, "isochoric_specific_heat_at_298_K_J_per_g_K": 0.567, "mean_on_site_force_constant_N_per_m": {"Na": 32, "As": 179, "S": 110}, "rms_displacement_along_one_axis_at_298_K_Å": {"Na": 0.161, "As": 0.136, "S": 0.142}, "rms_displacement_along_one_axis_at_0_K_Å": {"Na": 0.076, "As": 0.049, "S": 0.06}, "rms_displacement_by_axis_at_298_K_Å": {"Na": {"a": 0.171, "b": 0.16, "c": 0.152}, "As": {"a": 0.146, "b": 0.126, "c": 0.135}, "S": {"a": 0.149, "b": 0.138, "c": 0.14}}}, "structure": {"cell": {"a": 5.855, "b": 11.526, "c": 5.608, "beta": 90.65}, "sites": [["Na", "4e", -0.0013, 0.1248, 0.2631], ["As", "4e", 0.4423, 0.1444, 0.7499], ["S", "4e", 0.0725, 0.1258, 0.7644], ["S", "4e", 0.4942, 0.6606, 0.1605]], "relaxed_in": "r²SCAN", "starting_structure": "a measured one from the Crystallography Open Database"}, "ground_state": {"method": "r²SCAN", "program": "dft", "energy_above_hull_meV_per_atom": 0, "magnetic_order": "none"}, "notes_on_the_results": {"notes": ["The zone's boundary is listed only where a wave doubles the cell. The softest mode there has 47% of its kinetic energy on As, 40% on S and 13% on Na."]}, "run_times": {"this_property": ["r²SCAN single point (16 atoms, 64 k-points): 28 s on 4 vCPUs (AMD EPYC).", "r²SCAN single point, 108 runs: from 7 s (16 atoms, 64 k-points) to 33 s (32 atoms, 32 k-points) on 16 vCPUs, summing to 34 min.", "r²SCAN DFPT permittivity and Born charges with their ground state (16 atoms, 48 k-points, further k-points of its own for the field's response): 90 s on 16 vCPUs (Intel Xeon).", "phonopy, phonon spectrum and thermal properties from given force constants (16 atoms): 4 s on 4 vCPUs (AMD EPYC).", "phonopy, phonon density of states from given force constants (16 atoms): 2 s on 4 vCPUs (AMD EPYC).", "phonopy, phonon dispersion from given force constants (16 atoms): 2 s on 4 vCPUs (AMD EPYC).", "Together these used 9.6 vCPU-hours."]}}